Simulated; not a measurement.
{"formula": "AgCuCl4", "space_group": "C2/c", "property": "magnetic ground state among collinear orders", "method": {"name": "r²SCAN+U+rVV10 (U = 3 eV on Cu)", "program": "dft", "known_error": "It can choose the wrong order, or give one to a crystal that really has none, and on three antiferromagnets of divalent Cu in our tests, r²SCAN with a U made the strongest coupling 1.3 to 1.9 times the measured one. Its competing phases and elements may have used any of our builds. Put on one zero, their energies agreed within 0.13 meV per atom in nine of ten, but about one magnetic run in fifty ended in another state."}, "notes": ["The moments are spins alone, and a site's is that within a sphere whose radius is about 0.4 of its atom's shortest bond.", "A label such as Cl1 counts that element's sites, in the structure's order.", "Where Cu is beyond divalent, the gap and the moments can be false: r²SCAN with a U gave both to LaCuO₃, whose films are paramagnetic metals (Wang et al., arXiv:2504.07369, 2025)."], "caution": "Some of these results are doubtful; see the notes after them.", "values": {"magnetic_order": "antiferromagnetic", "kind_of_order_is_decided_in_this_method": true, "net_moment_μB_per_formula_unit": 0.0, "site_moments_μB": {"Ag": [0.32, -0.32], "Cu": [0.59, -0.59], "Cl1": [0.16, -0.16, 0.01, -0.01], "Cl2": [0.19, -0.19, 0.02, -0.02]}, "list_of_orders": [{"order": "the ground state's order (spins opposed in half of the Ag–Cu pairs at 3.43 Å, none of the Cu–Cu pairs at 3.93 Å, half of the Ag–Cu pairs at 3.98 Å, none at 5.89 Å and half at 5.98 Å)", "energy_meV_per_magnetic_atom": -26}, {"order": "spins opposed in half of the Ag–Cu pairs at 3.43 Å, half of the Cu–Cu pairs at 3.93 Å, all of the Ag–Cu pairs at 3.98 Å, half at 5.89 Å and half at 5.98 Å", "energy_meV_per_magnetic_atom": -26}, {"order": "spins opposed in half of the Ag–Cu pairs at 3.43 Å, all of the Cu–Cu pairs at 3.93 Å, half of the Ag–Cu pairs at 3.98 Å, all at 5.89 Å and half at 5.98 Å", "energy_meV_per_magnetic_atom": -26}, {"order": "parallel spins (no moment on Ag)", "energy_meV_per_magnetic_atom": 0}]}, "structure": {"cell": {"a": 6.873, "b": 13.485, "c": 6.924, "beta": 120.45}, "sites": [["Ag", "4e", 0, 0.1762, 0.25], ["Cu", "4e", 0, 0.6788, 0.25], ["Cl", "8f", 0.2384, 0.1995, 0.7564], ["Cl", "8f", 0.2316, 0.4404, 0.7517]], "relaxed_in": "r²SCAN+U+rVV10 (U = 3 eV on Cu)", "starting_structure": "a calculated one from the Alexandria database"}, "ground_state": {"method": "r²SCAN+U+rVV10", "program": "dft", "energy_above_hull_meV_per_atom": 8}, "notes_on_the_results": {"notes": ["By their coarse meshes of k-points, the list's energies can be several meV off.", "Spins are opposed in half of the Ag–Cu pairs at 3.44 Å and in none of the Cu–Cu pairs at 3.93 Å. The pairs that Cl bridges at over 140° are Ag–Cl–Cu at 5.97 Å (168°), half opposed.", "This is the lowest state found from 28 collinear starts. The list's distances and energies, per Ag or Cu atom, are from rougher runs with fewer k-points, on the structure relaxed from parallel spins. With the two compared states relaxed and with the full k-points, this state lies 26 meV per Ag or Cu atom below parallel spins. The list leaves out further states, from −26 up. In the list, the state at 0 is a metal.", "In its magnetic order, a distortion strains the crystal by up to 0.3% and shifts atoms by up to 0.01 Å, which is averaged out in the structure that is given.", "The electrons with a U may settle in several states, and this is the lowest that a search found in this cell.", "The crystal has moments on Ag, which has no U, and in our tests on such compounds the gap in r²SCAN+U+rVV10 was typically a third of HSE06's."]}}